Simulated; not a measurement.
{"formula": "GaAl3P4", "space_group": "P-43m", "property": "a dopant's or impurity's charge states, levels and formation energy", "of": {"defect": "Ce on Al's site"}, "series": ["Guests on Al's site in GaAl3P4 (P-43m)", "Ce on Al's site in different crystals"], "results": {"r²SCAN": {"method": {"name": "r²SCAN supercell at one k-point, searched from several starting structures in PBEsol, corrected for its size, and set against HSE06's band edges, with the energies of the states that are stable or nearly so from a larger supercell of 96 atoms", "program": "VASP 6.6.1 for the supercells and the alignment of the band edges, and our DFT code for the host's permittivities, gap in HSE06 and competing phases, with our own scripts for the search, the relaxations and the size correction", "known_error": "Levels of a 4f shell weren't checked against measurement. In r²SCAN, Eu's lay 1.1 and 2.9 eV nearer the valence band, in two crystals, than an empirical model of spectra puts them. Formation energies were checked only for 8 interstitial 3d metals in Si, and were 0.43 eV (16%) from measured ones on average, and mostly too low.", "formation_energies": "They are VASP's, all shifted by under 0.01 eV, which is our DFT code's difference from it on single points at a charge of 0, each with its own elements. That is because VASP's PAW files here are lighter."}, "values": {"host_band_gap_in_HSE06_eV": 2.31, "stable_charges": [1, 0], "transition_levels": [{"charges": "+1/0", "above_valence_band_eV": 0.65, "below_conduction_band_eV": 1.66}], "formation_energy_with_fermi_level_at_valence_band_top_eV": {"+2": 2.52, "+1": 2.25, "0": 2.9, "-1": 5.51, "-2": 8.38}, "formation_energy_with_fermi_level_in_mid_gap_eV": 2.9, "growth_for_these_energies": {"favours_the_defect": "most", "chemical_potentials_from_elements_at_0_K_eV": {"Ce": -2.51, "Al": -0.44}, "in_equilibrium_with": ["solid AlP from the Materials Project", "solid CeP from the Materials Project"]}, "unpaired_electrons": {"+1": 0, "0": 1}}, "bader_charges": {"method": "Bader's partition of r²SCAN's density in our DFT code, on VASP's structures and spins, in units of e. They are usually much smaller than formal charges.", "by_the_cell's_charge": {"+1": {"guest": 1.72, "atom_that_it_replaces": 2.21, "nearest_neighbours": [{"element": "P", "count": 4, "mean_charge": -1.65, "in_the_perfect_crystal": -1.89}]}, "0": {"guest": 1.66, "atom_that_it_replaces": 2.21, "nearest_neighbours": [{"element": "P", "count": 4, "mean_charge": -1.76, "in_the_perfect_crystal": -1.89}]}}}, "second_code": {"method": "Our DFT code repeated the stable states in r²SCAN as single points on VASP's structures and spins, with its own PAW files and its own energies of the elements. It then searched each for a lower electronic state, with the spin free and the atoms held. The structures, the band edges, any change in a larger supercell and any hydrogen-like estimate are taken from the first calculation, so those aren't checked.", "levels_above_valence_band": {"(+1/0)": {"VASP_eV": 0.65, "dft_eV": 0.63, "difference_as_percent_of_the_gap": -0.8}}, "formation_energy_from_the_elements_in_mid_gap": {"VASP_eV": 0.83, "dft_eV": 0.83, "difference_as_percent": -0.4}, "search_by_charge": {"+1": "It found no state more than 0.05 eV lower.", "0": "It found no state more than 0.05 eV lower."}}, "g0w0": {"method": "Our DFT code ran G₀W₀ from r²SCAN, without spin–orbit coupling, on the host's own cell, with a k-mesh of 3×3×3, and on the defect's closed shells, with the supercell's 48 sites and one k-point. A closed shell's quasiparticle gives the level with the atoms held, and our own code corrects that for the cell's size, taking its charge as a point. VASP's energy of the relaxation that follows is added where an electron leaves, and subtracted where one arrives. A level that takes several electrons at once is the mean of its steps. These levels weren't converged in the cell's size or checked against measurements, and a d or f level can depend strongly on the functional from which G₀W₀ starts.", "host's_gap_eV": 2.62, "levels": {"(+1/0)": {"r²SCAN's_level_as_percent_of_HSE06's_gap": 28, "doubt": "Our DFT code warned of this quasiparticle, or it mixes several of r²SCAN's orbitals.", "G₀W₀'s_level_above_its_valence_band_eV": 0.81, "as_percent_of_its_gap": 31, "steps": [{"from_charge": 1, "to_charge": 0, "G₀W₀'s_level_with_the_atoms_held_eV": 0.97, "r²SCAN's_relaxation_energy_eV": 0.24, "change_in_a_larger_supercell_eV": 0.07}]}}}}, "HSE06": {"method": {"name": "HSE06 supercell at one k-point, with the atoms relaxed from where r²SCAN left them after a search in PBEsol, and corrected for its size, with r²SCAN's changes of energy in a larger supercell of 96 atoms", "program": "Our DFT code, after the semilocal runs in VASP 6.6.1, with our own scripts for the search, the relaxations and the size correction", "known_error": "Levels of a 4f shell weren't checked against measurement. In r²SCAN, Eu's lay 1.1 and 2.9 eV nearer the valence band, in two crystals, than an empirical model of spectra puts them."}, "values": {"host_band_gap_eV": 2.31, "stable_charges": [1, 0], "transition_levels": [{"charges": "+1/0", "above_valence_band_eV": 0.06, "below_conduction_band_eV": 2.25}]}}, "DD-RSH-CAM": {"method": {"name": "DD-RSH-CAM supercell at one k-point, with the atoms relaxed from where r²SCAN left them after a search in PBEsol, and corrected for its size, with r²SCAN's changes of energy in a larger supercell of 96 atoms", "program": "Our DFT code, after the semilocal runs in VASP 6.6.1, with our own scripts for the search, the relaxations and the size correction", "known_error": "Levels of a 4f shell weren't checked against measurement. In r²SCAN, Eu's lay 1.1 and 2.9 eV nearer the valence band, in two crystals, than an empirical model of spectra puts them."}, "values": {"host_band_gap_eV": 2.46, "stable_charges": [1, 0], "transition_levels": [{"charges": "+1/0", "above_valence_band_eV": 0.11, "below_conduction_band_eV": 2.35}]}}}, "formation_energy_from_the_elements_in_mid_gap": {"about": "The guest comes from its element at 0 K, and any atom that it replaces returns to its own, so no compound limits their chemical potentials. The Fermi level is in the middle of HSE06's gap, and each method has its own lowest charge there. The elements have r²SCAN's structures and magnetic orders in each method, but for weak moments and moves worth under 0.05 eV, and any change that r²SCAN found in a larger supercell is added in each. Unless it's noted otherwise, the r²SCAN and rev-vdW-DF2 values are VASP's, shifted by our DFT code's difference from it on single points in r²SCAN. The HSE06 value comes from the same code and supercells as its levels, with no dispersion forces. The rev-vdW-DF2 value comes from single points in VASP on r²SCAN's structures and spins, at each charge within 0.5 eV of the lowest in r²SCAN. HSE06's and rev-vdW-DF2's formation energies haven't been checked against measurements. HSE06's value rests on elemental Ce, and a hybrid is poorly suited to a metal with partly filled d bands.", "r²SCAN": {"program": "VASP, shifted towards our DFT code", "charge": 0, "energy_eV": 0.83}, "HSE06": {"program": "our DFT code", "charge": 0, "energy_eV": 0.01, "by_charge_with_fermi_level_at_valence_band_top_eV": {"+1": -0.04, "0": 0.01}}, "rev-vdW-DF2": {"program": "VASP, shifted towards our DFT code", "charge": 0, "energy_eV": 1.49}, "agreement": {"on_the_sign": "too near zero to tell", "spread_eV": 1.48, "spread_as_percent_of_the_mean_size": 191}}, "explaining_quantities": {"about": "These are for the first supercell, and the charges that came out stable, except those whose energy is only an estimate. Each functional relaxes from the last one's structure, and stops once it's predicted to gain under 8 meV more (16 in r²SCAN, after its first step), so distances may be a few hundredths of an Å off its own minimum, or still the last one's. One k-point can split bonds that should be equal, by as much as 6% for a soft centre in a narrow gap, and so a splitting of that size doesn't show a real distortion. A guest's move off its site may be false too. Orbitals are Kohn–Sham ones at the supercell's one k-point, which misses the band edges, and count from that functional's own valence-band top with no correction for the cell's charge, so they aren't transition levels. The nearest atoms needn't all be bonded.", "host_band_edges_on_r²SCAN's_structure_with_the_mean_potentials_aligned": {"r²SCAN": {"valence_band_top_eV": 0.0, "conduction_band_bottom_eV": 1.94}, "HSE06": {"valence_band_top_eV": -0.29, "conduction_band_bottom_eV": 2.02}}, "host_static_permittivity_in_r²SCAN_principal_values": [10.0, 10.0, 10.0], "r²SCAN": {"moments_and_shares": "within VASP's atomic spheres", "nearest_atoms_of_the_replaced_atom_Å": {"P": [2.37, 2.37, 2.37, 2.37]}, "by_charge": {"+1": {"nearest_atoms_Å": {"P": [2.64, 2.64, 2.65, 2.74]}, "guest_off_its_site_Å": 0.38, "largest_move_of_a_host_atom_Å": 0.39, "the_cell's_moment_μB": 0, "highest_filled_orbital": {"eV": -0.37, "percent_on_the_guest": 25}, "lowest_empty_orbital": {"eV": 0.48, "percent_on_the_guest": 98}}, "0": {"nearest_atoms_Å": {"P": [2.73, 2.74, 2.75, 2.76]}, "guest_off_its_site_Å": 0.09, "largest_move_of_a_host_atom_Å": 0.41, "the_cell's_moment_μB": 1, "moment_on_the_guest_μB": 0.93, "highest_filled_orbital": {"eV": 1.1, "percent_on_the_guest": 97}, "lowest_empty_orbital": {"eV": 2.04, "percent_on_the_guest": 98}}}}, "HSE06": {"moments_and_shares": "Hirshfeld's and Voronoi's, in our DFT code", "nearest_atoms_of_the_replaced_atom_Å": {"P": [2.37, 2.37, 2.37, 2.37]}, "by_charge": {"+1": {"nearest_atoms_Å": {"P": [2.64, 2.64, 2.65, 2.68]}, "guest_off_its_site_Å": 0.18, "largest_move_of_a_host_atom_Å": 0.35, "the_cell's_moment_μB": 0, "highest_filled_orbital": {"eV": -0.49, "percent_on_the_guest": 8}, "lowest_empty_orbital": {"eV": 1.22, "percent_on_the_guest": 85}}, "0": {"nearest_atoms_Å": {"P": [2.72, 2.72, 2.74, 2.74]}, "guest_off_its_site_Å": 0.07, "largest_move_of_a_host_atom_Å": 0.39, "the_cell's_moment_μB": 1, "moment_on_the_guest_μB": 1.01, "highest_filled_orbital": {"eV": -0.16, "percent_on_the_guest": 56}, "lowest_empty_orbital": {"eV": 2.65, "percent_on_the_guest": 6}}}}, "DD-RSH-CAM": {"moments_and_shares": "Hirshfeld's and Voronoi's, in our DFT code", "nearest_atoms_of_the_replaced_atom_Å": {"P": [2.37, 2.37, 2.37, 2.37]}, "by_charge": {"+1": {"nearest_atoms_Å": {"P": [2.63, 2.63, 2.64, 2.65]}, "guest_off_its_site_Å": 0.07, "largest_move_of_a_host_atom_Å": 0.31, "the_cell's_moment_μB": 0, "highest_filled_orbital": {"eV": -0.55, "percent_on_the_guest": 5}, "lowest_empty_orbital": {"eV": 2.23, "percent_on_the_guest": 74}}, "0": {"nearest_atoms_Å": {"P": [2.72, 2.72, 2.73, 2.74]}, "guest_off_its_site_Å": 0.08, "largest_move_of_a_host_atom_Å": 0.4, "the_cell's_moment_μB": 1, "moment_on_the_guest_μB": 1.01, "highest_filled_orbital": {"eV": -0.25, "percent_on_the_guest": 8}, "lowest_empty_orbital": {"eV": 2.85, "percent_on_the_guest": 5}}}}}, "structure": {"host": {"relaxed_in": "r²SCAN", "relaxed_by": "our DFT code", "cell": {"a": 5.473}, "sites": [["Ga", "1a", 0, 0, 0], ["Al", "3c", 0, 0.5, 0.5], ["P", "4e", 0.2502, 0.2502, 0.2502]], "starting_structure": "an ordered model of a disordered alloy, made by putting other elements into a structure from the Materials Project or the Crystallography Open Database and relaxing it with the learned potential PET-OMat"}, "defect_in_r²SCAN": {"supercell_vectors_Å": [[-5.473, -5.473, 5.473], [-5.473, 5.473, 5.473], [-5.473, 0.0, -10.945]], "the_16_nearest_atoms_from_the_guest_by_charge_Å": {"+1": [["P", -1.82, 1.34, -1.36], ["P", 1.37, 1.33, 1.83], ["P", 1.35, -1.84, -1.34], ["P", -1.54, -1.62, 1.58], ["Ga", -0.2, 2.57, -2.58], ["Al", 2.61, -0.25, -2.57], ["Al", 2.61, 2.58, 0.24], ["Al", -3.03, 2.58, 0.23], ["Al", -3.02, -0.26, -2.59], ["Ga", -0.21, 2.58, 3.04], ["Ga", -0.23, -3.06, -2.59], ["Al", 2.6, -3.05, 0.25], ["Al", 2.61, -0.25, 3.05], ["Al", -2.92, -0.26, 2.93], ["Al", -2.93, -2.97, 0.23], ["P", 1.18, 1.12, -3.85]], "0": [["P", 1.63, 1.52, 1.58], ["P", -1.59, 1.52, -1.64], ["P", -1.54, -1.68, 1.54], ["P", 1.55, -1.65, -1.56], ["Ga", 0.03, 2.73, 2.78], ["Al", -2.78, 2.73, -0.05], ["Al", -2.77, -0.11, 2.74], ["Al", 2.83, 2.73, -0.01], ["Ga", 0.01, 2.73, -2.83], ["Al", 2.8, -0.1, -2.79], ["Al", 2.82, -0.08, 2.78], ["Al", -2.78, -0.08, -2.84], ["Al", -2.77, -2.89, -0.02], ["Ga", 0.03, -2.9, 2.78], ["Al", 2.8, -2.88, -0.03], ["Ga", 0.02, -2.89, -2.82]]}}}, "notes": {"on all the methods": ["Charges from +2 to −3 were calculated, in a supercell of 48 atoms whose images lie 9.5 Å apart. There, at one mean-value k-point, away from Γ, VASP relaxed 86 defect structures with PBEsol, and then, with r²SCAN, the best at each charge that the defect held. A relaxation stops, often at its first step in the second functional, once it is predicted to gain under 4 meV more in the first or 8 meV in the second (16 after its first step), and that gain is counted. One that runs out of steps may have up to 50 meV left. The size correction (after Kumagai and Oba) uses a static permittivity of 10.0. Of the structures in PBEsol, 48 began from random distortions, at charges of +2, +1, 0 and −1. Where PBEsol left other forms near the best there, the lowest few were relaxed in r²SCAN too. Last, eight in PBEsol began from the best structure of a nearby charge. That stage, with its finds carried to nearby charges, lowered the first supercell's own state by 0.18 eV at +2. Since the first supercell's size can decide between close structures, six more of them, at charges of +1 and 0, were relaxed in r²SCAN in a larger one too. No clearly lower state came of that.", "Only the nearest neighbours are listed, so longer bonds may be left out.", "Every value leaves out spin–orbit coupling, which in r²SCAN narrows the host's gap by 0.02 eV (1%).", "The host was relaxed with its symmetry kept. On a coarser k-mesh that both codes took, VASP's gap with the supercell's PAW files differs from our DFT code's in HSE06 by +0.003 eV (+0.1%), and in DD-RSH-CAM by +0.009 eV (+0.4%).", "DD-RSH-CAM's share of exact exchange comes from the electronic permittivity in r²SCAN, and wasn't made self-consistent. Fitted to the screening in the random-phase approximation on r²SCAN's bands, its inverse range is 1.24 Å⁻¹.", "The search can still miss a lower structure. In 91 settled defects of a random sample, twelve further random starting structures at each charge that they held lowered the least energy at some Fermi level by over 0.1 eV in 11, in r²SCAN's first supercell. The median of those falls was 0.4 eV (17% of the gap), and the largest 1.9 eV. Counting unstable charges too, 27 of 424 states fell by over 0.1 eV. This record's values include no such further random structures.", "At a charge of +2, the stage with random starts replaced the search's earlier state, for a gain of under 0.5 eV. That earlier state didn't go on to any larger supercell or hybrid, where it could be the lower. ", "To scale any error here, 0.1 eV is 4.3% of this crystal's gap in HSE06. The tests and other runs of ours that the methods' notes cite mostly used earlier builds of the programs."], "on r²SCAN": ["Aligned by the mean electrostatic potential, HSE06's valence-band top lies 0.29 eV below r²SCAN's, and its conduction-band bottom 0.08 eV above r²SCAN's, whose gap is 1.94 eV with the supercell's settings. Unless it is said below, a deep level stays put while those edges move, so its depth changes by that edge's shift.", "With r²SCAN, VASP also relaxed the states that are stable or nearly so in a larger supercell, of 96 atoms whose images lie 13.4 Å apart, and corrected them likewise. That changed their energies by −0.01 eV at +1 and +0.07 eV at 0. One more state was run in that cell, but at a charge of +2, a carrier that was held in the first cell didn't stay localised there by our test, which can be too strict, so its energy is less sure. The results include those changes, while the structures and the relaxation that follows a capture are the first cell's. Any other charge takes the change of the nearest one that was repeated. Counting from the valence-band top, the first cell alone gave (+1/0) at 0.57 eV.", "No negative state was found to be stable in the gap (though the crossing (0/−1) lies only 0.30 eV inside the conduction band).", "At a charge of +1, it has 4 P at 2.64 to 2.74 Å, where Al had 4 P at 2.37 Å, and lies 0.4 Å off the site. At a charge of 0, with one unpaired electron and 95% of the atoms' spin on one Ce, it has 4 P at 2.75 Å, where Al had 4 P at 2.37 Å.", "These energies put the crystal 3 meV per atom above its competing phases of other formulas, which is within the functional's error, so it is taken as level with them, which narrows the chemical potentials' range or fixes them.", "Of that relaxation, 0.05 eV is the correction for the cell's size, mostly for the ions' polarisation beyond it. The motion and its forces are only those within the cell. By the forces that set off that motion, the phonons' mean energy is 35 meV. That makes the band 0.21 eV wide at half its height in the cold, and 0.28 eV at 300 K. The two states' parabolas cross 2.1 eV up, which is the classical barrier to capture without light. Any error in HSE06's gap passes into these energies. Stiff modes rule the phonons' mean energy, and far softer ones the atoms' motion, so that Huang–Rhys factor can't be trusted. This isn't the light of a transition within Ce's own d or f shells, which wasn't calculated. In our tests of an earlier version of this method in GaN, emission peaks were 0.15 to 0.9 eV too low, or 4 to 26% of its gap.", "Where Ce has a partly filled d or f shell, its levels are less sure, since r²SCAN misplaces such a shell. Spin–orbit coupling is left out, though it is strong in the f shell of Ce.", "With the Fermi level at the valence-band top, the formation energy is 11.91 eV at a charge of −3. By these runs that charge is never stable, and in a larger cell the defect may not keep it.", "The chemical potentials rest on energies at 0 K in r²SCAN, by our DFT code, of the elements, the host and any competing phases, each relaxed within its symmetry and searched for lower magnetic states in small cells. Those phases were picked from lists of known and predicted crystals by earlier calculations and learned potentials' estimates, so one may have been missed. Unmeasured cells that seem to be only the host with a little of the guest weren't counted.", "The formation energy depends only on the difference between the two chemical potentials, and other pairs may give the same."], "on HSE06": ["Our DFT code then relaxed the perfect cell and six of the defect's structures in HSE06, on the same lattice. The perfect cell's atoms hardly moved. The valence-band top and the gap of 2.31 eV are HSE06's by our DFT code for the crystal's own cell, whose atoms were relaxed likewise, but on a k-mesh and with its symmetry kept. That hardly changed the gap.", "At each structure's end our DFT code searched for a lower electronic state, with the net spin free. The atoms were held in that search, so it can miss a state that is lower only once they have moved. For the states that count it found none more than 0.03 eV lower.", "With r²SCAN, VASP also relaxed the states that are stable or nearly so in a larger supercell, of 96 atoms whose images lie 13.4 Å apart, and corrected them likewise. That changed their energies by −0.01 eV at +1 and +0.07 eV at 0. One more state was run in that cell, but at a charge of +2, a carrier that was held in the first cell didn't stay localised there by our test, which can be too strict, so its energy is less sure. HSE06 wasn't run in that cell, and its energies at those charges are given the same changes. Any other charge takes the change of the nearest one that was repeated.", "As the Fermi level rises through the gap, the defect's charge goes from +1 to 0. (+1/0) lies 0.06 eV above the valence-band top and 2.25 eV below the conduction-band bottom. No negative state was found to be stable in the gap (though the crossing (0/−1) lies only 0.33 eV inside the conduction band).", "Counting from the valence-band top, the study from r²SCAN's energies, in the same gap, has (+1/0) at 0.65 eV.", "At a charge of +1, it has 4 P at 2.64 to 2.68 Å, where Al had 4 P at 2.37 Å. At a charge of 0, with one unpaired electron and 99% of the atoms' spin on one Ce, it has 4 P at 2.73 Å, where Al had 4 P at 2.37 Å.", "In HSE06 some of the charge is in a band at a charge of −3, so that state is left out.", "The defect's own relaxation in HSE06 gained 0.07 eV at +2, 0.05 eV at +1, 0.01 eV at 0, 0.01 eV at −1 and 0.02 eV at −2.", "Where Ce has a partly filled d or f shell, its levels are less sure, since its starting structures and spins come from semilocal functionals, and a hybrid too can misplace such a shell. Spin–orbit coupling is left out, though it is strong in the f shell of Ce.", "The level (+1/0) lies so near the valence-band top that the charge +1 may not be stable."], "on DD-RSH-CAM": ["Our DFT code then relaxed the perfect cell and six of the defect's structures in DD-RSH-CAM, on the same lattice. The perfect cell's atoms moved by up to 0.01 Å, which gained 0.01 eV, and the defect's structures were given the same moves beforehand. The valence-band top and the gap of 2.46 eV are DD-RSH-CAM's by our DFT code for the crystal's own cell, whose atoms were relaxed likewise, but on a k-mesh and with its symmetry kept. That widened the gap by 0.01 eV. DD-RSH-CAM's share of exact exchange falls from 100% at short range to 13% at long range, which is the inverse of the crystal's electronic permittivity, and is half way between at 0.4 Å.", "At each structure's end our DFT code searched for a lower electronic state, with the net spin free. The atoms were held in that search, so it can miss a state that is lower only once they have moved. For the states that count it found none more than 0.03 eV lower.", "With r²SCAN, VASP also relaxed the states that are stable or nearly so in a larger supercell, of 96 atoms whose images lie 13.4 Å apart, and corrected them likewise. That changed their energies by −0.01 eV at +1 and +0.07 eV at 0. One more state was run in that cell, but at a charge of +2, a carrier that was held in the first cell didn't stay localised there by our test, which can be too strict, so its energy is less sure. DD-RSH-CAM wasn't run in that cell, and its energies at those charges are given the same changes. Any other charge takes the change of the nearest one that was repeated.", "As the Fermi level rises through the gap, the defect's charge goes from +1 to 0. (+1/0) lies 0.11 eV above the valence-band top and 2.35 eV below the conduction-band bottom. No negative state was found to be stable in the gap (though the crossing (0/−1) lies only 0.24 eV inside the conduction band).", "Counting from the valence-band top, the study from r²SCAN's energies, in HSE06's gap of 2.3 eV, has (+1/0) at 0.65 eV.", "At a charge of +1, it has 4 P at 2.64 Å, where Al had 4 P at 2.37 Å. At a charge of 0, with one unpaired electron and 99% of the atoms' spin on one Ce, it has 4 P at 2.72 Å, where Al had 4 P at 2.37 Å.", "In DD-RSH-CAM some of the charge is in a band at a charge of −3, so that state is left out.", "The defect's own relaxation in DD-RSH-CAM gained 0.12 eV at +2, 0.10 eV at +1, 0.01 eV at 0, 0.01 eV at −1 and 0.03 eV at −2.", "Where Ce has a partly filled d or f shell, its levels are less sure, since its starting structures and spins come from semilocal functionals, and a hybrid too can misplace such a shell. Spin–orbit coupling is left out, though it is strong in the f shell of Ce.", "The level (+1/0) lies so near the valence-band top that the charge +1 may not be stable."]}, "run_times": ["HSE06 single point, with a search for lower states, in our DFT code (48 atoms): 61 s on 8 vCPUs (AMD EPYC).", "HSE06 relaxation, with a search for lower states, in our DFT code, 7 runs (48 atoms): 26 to 4,163 s each on 8 vCPUs (AMD EPYC, Intel Xeon).", "HSE06 band edges of the host in our DFT code (8 atoms): 6 s on 16 vCPUs (AMD EPYC).", "HSE06 relaxation of the host's own cell in our DFT code (8 atoms): 13 s on 8 vCPUs (AMD EPYC).", "HSE06 band edges of the host in our DFT code (8 atoms): 11 s on 8 vCPUs (AMD EPYC).", "DD-RSH-CAM single point, with a search for lower states, in our DFT code (48 atoms): 70 s on 8 vCPUs (AMD EPYC).", "DD-RSH-CAM relaxation, with a search for lower states, in our DFT code, 7 runs (48 atoms): 40 to 5,375 s each on 8 vCPUs (AMD EPYC, Intel Xeon).", "DD-RSH-CAM band edges of the host in our DFT code (8 atoms): 5 s on 16 vCPUs (AMD EPYC).", "DD-RSH-CAM relaxation of the host's own cell in our DFT code (8 atoms): 17 s on 8 vCPUs (AMD EPYC).", "DD-RSH-CAM band edges of the host in our DFT code (8 atoms): 25 s on 8 vCPUs (Intel Xeon).", "HSE06 single point of a reference in our DFT code, 2 runs (1 atoms): 11 to 15 s each on 8 vCPUs (AMD EPYC).", "r²SCAN single point, with a search for lower states, in our DFT code, 3 runs (48 atoms): 26 to 72 s each on 8 vCPUs (AMD EPYC, Intel Xeon).", "r²SCAN single point of a reference in our DFT code, 2 runs (1 atoms): 7 to 9 s each on 8 vCPUs (Intel Xeon).", "G₀W₀ of the host in our DFT code (8 atoms): 7 s on 16 vCPUs (AMD EPYC).", "G₀W₀ of a doped supercell in our DFT code (48 atoms): 71 s on 16 vCPUs (Intel Xeon)."]}